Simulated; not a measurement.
{"formula": "CoTi5N6", "space_group": "C2/m", "property": "band gap", "method": {"name": "HSE06, without phonons or spin–orbit coupling", "program": "dft", "known_error": "In our tests HSE06 left no gap in two magnets that are measured to have one of about 1 eV or more."}, "notes": ["The calculation keeps the crystal's symmetry, so it could miss a gap that needs orbitals or charges to order, or atoms to pair.", "The remaining notes are on the crystal's structure and ground state.", "r²SCAN can give a metal moments that are too large, or that the real one lacks, and can choose the wrong order.", "r²SCAN puts the magnetic metals Cr, Fe and Co too low in energy beside many of their compounds, so this crystal's energy above the hull may be too high."], "caution": "The crystal's structure or ground state is in some doubt; see the notes after the results.", "structure": {"cell": {"a": 5.174, "b": 8.982, "c": 5.164, "beta": 109.46}, "sites": [["Co", "2a", 0, 0, 0], ["Ti", "2d", 0, 0.5, 0.5], ["Ti", "4g", 0, 0.3352, 0], ["Ti", "4h", 0, 0.1598, 0.5], ["N", "4i", 0.2556, 0, 0.7488], ["N", "8j", 0.2441, 0.3291, 0.7441]], "relaxed_in": "r²SCAN", "starting_structure": "a calculated one from the Alexandria database"}, "values": {"band_gap_eV": 0.0}, "ground_state": {"method": "r²SCAN", "program": "dft", "energy_above_hull_meV_per_atom": 46, "band_gap_eV": 0.0, "magnetic_order": "antiferromagnetic", "kind_of_order_is_decided_in_this_method": false}, "notes_on_the_results": {"notes": ["The remaining notes are on the crystal's structure and ground state.", "The magnetic order is undecided, since the lowest states are too close to rank with confidence."]}, "run_times": {"this_property": ["HSE06 single point with band energies, 2 runs (24 atoms, 90 k-points, bands at 17 k-points, spin-polarised): 2.6 to 3.2 min each on 16 vCPUs (AMD EPYC).", "PBEsol+U single point, 4 runs (24 atoms, 12 k-points, spin-polarised): 9 to 22 s each on 4 vCPUs (AMD EPYC), summing to 53 s.", "PBEsol+U search for the lowest filling of the orbitals (24 atoms, 12 k-points, spin-polarised, light settings): 1.8 min on 4 vCPUs (AMD EPYC).", "Together these used 1.8 vCPU-hours."]}}